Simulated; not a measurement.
{"step": "Al(CH3)3* → Al(CH3)2* + CH3*", "covered_by": "(EtCp)*, 2 in the cell, or 1.2 a nm²", "abbreviations": {"EtCp": "ethylcyclopentadienyl, C7H9"}, "face": "RuAl(100)", "about": "Part of a network of reactions for the thermal atomic layer deposition of RuAl on itself. The slab was cut from the crystal at rev-vdW-DF2's lattice (a = 2.993 Å), and is 8.8 Å thick, with its lowest 57% of atoms held and Al outermost. In rev-vdW-DF2 it had the lowest surface energy of 8 endings of 5 low-index faces that aren't polar, each in its smallest cell, at chemical potentials midway between those of the film's equilibria with its two neighbouring solids. In rev-vdW-DF2's tests of this slab with Cl, CO and an adatom, a finer k-mesh than the energies' moved an energy of adsorption by up to 0.02 eV (0.9%), a wider cell (where the site was the same) by 0.02 eV (0.9%), and more held layers by 0.02 eV (1.2%), where the percentages are of those energies' mean size.", "method": "Plane-wave PAW DFT in our DFT code. rev-vdW-DF2 made the structures and vibrations, from starts that learned potentials proposed, and r²SCAN+rVV10, optB88-vdW and RPBE are single points on those structures. optB88-vdW is close kin to rev-vdW-DF2, so their agreement shows little. RPBE has no dispersion, so it binds large fragments too weakly, to the slab and to each other. A star marks what is adsorbed. Energies are electronic, with no zero-point energy unless they say so. PET-MAD ran with D3 dispersion. The slab is Al72Ru54, with its lowest 72 atoms held, in a cell of 1.61 nm² by 27.5 Å, with a dipole correction. Its k-mesh is 2×2 shifted for structures and 3×3 for energies, which are extrapolated from a Gaussian smearing of 0.2 eV. Each energy had a search for lower electronic states. rev-vdW-DF2's also tested for a magnet, and the other methods have spin only where it found one. In a bond or a structure the slab's atoms are marked (s) and the layer's (l), and z is from the slab's highest atom under the layer alone. Atoms count as bonded within 1.22 times the sum of their covalent radii plus 0.1 Å, and hollows of different stacking aren't told apart. Wavenumbers are with the slab held still, so by the reduced mass the stretch of a bond to one of its atoms is too low, by up to about half where that atom is much the lighter. The layer is held still too, so the stretch of a heavy atom's bond to one of its light atoms can be several times too low. The layer's copies are spectators, and whatever the equation names is added to them. Every structure has that same count, which stay whole on the slab but are arranged anew, and its energy is taken against the layer alone, as its own search arranged it, which needn't be the lowest way. What is added can squeeze the spectators into the rest of a small cell, which can cost more than on a wide face at this coverage. Only a metal atom that is added, bare or in a complex, may bond to spectators, and not if one of its ligands is their like. Any other bond to one counts as another species, and so as another step. Whether such a layer would form, or last at a process's temperature, isn't tested here. Each reactant and product is at its lowest found, in a cell of its own with the whole layer. But Al(CH3)3* was sought by landing the free molecule, so a lower form may lie behind a barrier. A path may pass through such a form, and the values still count from the given one.", "the_layer_alone_in_rev-vdW-DF2": {"copies_by_their_bonds": {"C to 1 Al (×2)": 2}}, "search": "The learned potential PET-MAD began 18 scans and 40 guesses with the bonds half made, tried tops in 80 further arrangements of the spectators, and refined the lowest. DFT tried 1 of its lowest paths, and a lower one may exist. Moves between sites, of the spectators too, are taken to be faster than the step.", "known_errors": ["Against 15 barriers of small molecules on Ru, Rh, Ir and NiAl, derived from measurements (three are those of functionals that match molecular beams, one of them RPBE), the mean absolute error was 0.41 eV (46% of the mean size) in rev-vdW-DF2, 0.50 (55%) in r²SCAN+rVV10, 0.35 (39%) in optB88-vdW and 0.16 (18%) in RPBE. On average rev-vdW-DF2 put the 7 from the gas 0.56 eV (77%) too low, the 5 splittings on the surface 0.29 eV (31%) too low and the 3 recombinations 0.28 eV (22%) too high. In rev-vdW-DF2, 29 differences between them of over 0.2 eV (0.87 on average) were 58% off, and 86% had the right sign. So rev-vdW-DF2 missed our pass mark (0.2 eV and 25%, with differences under 50% off and 85% right in sign). RPBE met it. Trends between faces are barely tested. No measured case had a halogen, a precursor or a large ligand, or was on Mo or a silicide.", "In all 26 whole reactions that were checked against tabulated enthalpies (of metal halides, carbonyls and RuO₄), all four methods put the way from the gaseous precursor to the film too far uphill, by a mean 1.6 to 1.9 eV a molecule (47% to 57% of the mean size). Their spread doesn't show this error, and how it's shared among the steps is unknown.", "That check is of clean faces. Among spectators only two values were checked, water's binding among O on Ru and CO's barrier to burning among O on Rh (with 0.44 of a layer, against the measured 0.5), and the mean absolute error was 0.18 eV (20% of the mean size) in rev-vdW-DF2, 0.33 (37%) in r²SCAN+rVV10, 0.18 (21%) in optB88-vdW and 0.27 (30%) in RPBE. These are too few for a pass.", "A lower arrangement may exist. A fragment that is no step's reactant has seldom had such a start.", "Of 161 random states and tops on covered faces, a search twice as long from another seed found one lower by over 0.1 eV for 29 (18%), by 1.12 eV at most, and only a higher one for 25. It found one for 1 of the 2 that had none.", "In 14 random cases with no spin in the narrower cells, VASP's r²SCAN+rVV10 gave the saddles' heights over their two ends within 0.008 eV of this program's on average (1.0% of their mean size), and 0.04 eV at worst."], "outcome": "The top is a saddle that was converged on DFT's forces, with a negative curvature along its mode. DFT relaxations from its two sides gave the structures before and after it. Those could stop at 0.05 eV/Å, so either may be a shelf and no true minimum.", "top_above_the_reactants_eV": {"covered": {"rev-vdW-DF2": 0.5, "r²SCAN+rVV10": 0.73, "optB88-vdW": 0.46, "RPBE": 0.68, "range": "0.27 eV, 46% of their mean size (0.27 eV without RPBE)"}, "clean": {"rev-vdW-DF2": 0.95, "r²SCAN+rVV10": 1.13, "optB88-vdW": 0.91, "RPBE": 0.85}}, "top_above_the_free_molecule_eV": {"covered": {"rev-vdW-DF2": -0.94, "r²SCAN+rVV10": -0.73, "optB88-vdW": -1.03, "RPBE": 0.55, "range": "1.58 eV, 194% of their mean size (0.30 eV without RPBE)", "signs": "differ, but only by RPBE's"}, "clean": {"rev-vdW-DF2": -0.54, "r²SCAN+rVV10": -0.58, "optB88-vdW": -0.56, "RPBE": 0.3}}, "rise_of_the_top_from_the_clean_face_eV": {"rev-vdW-DF2": -0.4, "r²SCAN+rVV10": -0.15, "optB88-vdW": -0.46, "RPBE": 0.25, "range": "0.71 eV, 225% of their mean size (0.31 eV without RPBE)", "signs": "differ, but only by RPBE's"}, "entrance": "PET-MAD pressed the molecule through the layer onto the slab and lifted it off in several ways, and DFT relaxed only the highest point of the lowest one or two, with the height of its centre held and springs that keep its bonds from stretching far, which can raise it. A point whose layer then moved by over 0.8 Å is passed over, so the easiest way in may be lower. It lay 6.0 Å from the slab, and at 0.35 eV against the free molecule in rev-vdW-DF2. It was still 1.5 Å above the layer there, so that energy probably comes from bending the molecule or rearranging the layer, which weren't told apart. It may be a real cost of getting ready to bind, or may be the search's. The layer moved by up to 0.4 Å in that relaxation, so a point further in may lie higher.", "rates": {"about": "By transition-state theory, at kT/h over the highest in free energy of the top and the two sides, with no tunnelling, diffusion or count of equivalent paths. Where two fragments meet, a constant is per site, and is to be multiplied by both coverages. The adsorbate's atoms vibrate harmonically on a rigid slab, with imaginary modes and those under 50 cm⁻¹ raised to that, which understates the entropy of what is loosely bound. They leave out the layer's own vibrations and the entropy of its arrangements. The products apart have no energy here, so no rise to them is counted.", "°C": [200, 300, 400], "forward": {"rev-vdW-DF2_zero_point_change_to_the_top_eV": -0.01, "rev-vdW-DF2_prefactor_over_the_top_at_300_°C_per_s": "4.6e+12", "log10_rate_constant_per_s": {"rev-vdW-DF2": [7.4, 8.4, 9.0], "r²SCAN+rVV10": [5.0, 6.4, 7.3], "optB88-vdW": [7.9, 8.7, 9.3], "RPBE": [5.5, 6.8, 7.7], "range": [2.9, 2.3, 2.0], "range_without_RPBE": [2.9, 2.3, 2.0]}}, "from_the_gas": {"about": "Of an ideal gas that is trapped at every collision, and then either leaves or takes this step, on 15 sites a nm². It assumes a free way to where the path begins, which may be a ready hole in the layer, so the real chance may be orders of magnitude lower.", "collisions_per_site_and_s_at_10_Pa": [9500.0, 8600.0, 8000.0], "log10_chance_per_collision_if_the_way_in_is_free": {"rev-vdW-DF2": [0.0, 0.0, -0.1], "r²SCAN+rVV10": [0.0, -0.4, -1.0], "optB88-vdW": [0.0, 0.0, 0.0], "RPBE": [-12.6, -11.4, -10.6], "range": [12.6, 11.4, 10.6], "range_without_RPBE": [0.0, 0.4, 1.0]}}}, "in_rev-vdW-DF2": {"apart": {"Al(CH3)3*": "Al to 4 Al and 1 Ru; C to 1 Al (×2)"}, "along_the_path": {"before": {"eV_against_the_top_on_the_structures_mesh": -0.09, "parting_Al1–C2_Å": 2.22, "bonded": "Al to 4 Al and 1 Ru; C to 1 Al"}, "top": {"eV_against_the_top_on_the_structures_mesh": 0.0, "parting_Al1–C2_Å": 2.78, "bonded": "Al to 4 Al and 1 Ru; C to 1 Al"}, "after": {"eV_against_the_top_on_the_structures_mesh": -0.02, "parting_Al1–C2_Å": 3.12, "bonded": "Al to 4 Al and 1 Ru; C to 1 Al; Al to a spectator's C"}}, "at_the_top": {"bonds_to_the_slab_Å": {"Al1–Al(s)": [2.63, 2.76, 2.8, 2.86], "Al1–Ru(s)": [2.67], "C2–Al(s)": [2.06]}, "own_bonds_Å": {"Al1–C6": 2.03, "Al1–C10": 2.02}, "bader_charge_e": -0.28, "bader_charges_e": {"Al1": 2.05, "C2": -0.72, "C6": -0.75, "C10": -0.73}, "work_function_eV": {"the_layer_alone": 3.39, "with_it": 3.61}, "wavenumbers_cm-1": "66 73 118 134 142 152 157 172 190 212 231 257 421 492 514 579 590 618 625 656 679 1167 1172 1182 1381 1384 1393 1398 1405 1410 2885 2894 2913 2937 2943 2978 3003 3007 3010", "to_the_nearest_spectators_Å": ["H5–H(l) 2.39", "Al1–C(l) 2.73"], "structure_Å": "Al1 0.00 0.00 1.57; C2 0.09 -2.71 2.18; H3 -0.33 -3.73 2.27; H4 -0.48 -2.11 2.91; H5 1.13 -2.77 2.54; C6 -1.77 0.02 2.57; H7 -2.49 -0.80 2.41; H8 -1.45 -0.09 3.62; H9 -2.31 0.98 2.52; C10 1.72 -0.03 2.63; H11 2.17 0.97 2.74; H12 1.42 -0.38 3.64; H13 2.52 -0.73 2.33; Ru(s) 0.02 -0.25 -1.08; Al(s) 2.23 -0.24 -0.10; Al(s) -2.19 -0.24 -0.09; Al(s) 0.03 -2.48 0.14; Al(s) 0.02 2.06 -0.06; H(l) 2.48 -4.24 3.85; C(l) 0.00 2.71 1.92"}}, "notes": ["Some of the clean face's values are from a cell of another width."], "doubts": ["Some of these results are doubtful; see the notes after them."], "notes_on_the_results": {"doubts": ["On a rigid slab the saddle has no imaginary mode, so its lowest one is left out of the rates."]}, "run_times": ["a search for a fragment's layers with the learned potential PET-MAD (302 atoms): 15,722 s on 16 vCPUs (Intel Xeon).", "anneals by molecular dynamics, and relaxations with a learned potential, and not DFT (158 atoms): 149 s on one shared H100.", "relaxations with a learned potential, and not DFT (158 atoms): 2 s on one shared H100.", "rev-vdW-DF2 relaxation of a slab in our DFT code, 5 runs (158 atoms): 259 to 1,224 s each on 16 vCPUs (AMD EPYC, Intel Xeon).", "rev-vdW-DF2 single point on a slab in our DFT code, with a search for lower electronic states, 4 runs (158 to 171 atoms): 39 to 660 s each on 16 vCPUs (AMD EPYC, Intel Xeon).", "a search for a fragment's poses with the learned potential PET-MAD (139 atoms): 931 s on 16 vCPUs (AMD EPYC).", "a search for a step's saddles with the learned potential PET-MAD, 2 runs (139 to 171 atoms): 4,164 to 4,604 s each on 16 vCPUs (AMD EPYC, Intel Xeon).", "a search for a fragment's poses among spectators with the learned potential PET-MAD (171 atoms): 2,482 s on 16 vCPUs (Intel Xeon).", "rev-vdW-DF2 search for a saddle and its ends in our DFT code, with the learned potential PET-MAD choosing the steps (171 atoms): 580 s on 16 vCPUs (AMD EPYC).", "r²SCAN+rVV10 single point on a slab in our DFT code, with a search for lower electronic states, 2 runs (158 to 171 atoms): 227 to 271 s each on 16 vCPUs (AMD EPYC).", "optB88-vdW single point on a slab in our DFT code, with a search for lower electronic states, 2 runs (158 to 171 atoms): 145 to 423 s each on 16 vCPUs (Intel Xeon).", "RPBE single point on a slab in our DFT code, with a search for lower electronic states, 2 runs (158 to 171 atoms): 130 to 279 s each on 16 vCPUs (Intel Xeon).", "rev-vdW-DF2 force constants of an adsorbate by finite differences in our DFT code, 3 runs (171 atoms): 1,095 to 4,279 s each on 16 vCPUs (AMD EPYC, Intel Xeon)."]}